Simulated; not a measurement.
{"formula": "BaZnGa", "space_group": "Cmce", "property": "relaxed structure and formation energy", "method": {"name": "r²SCAN", "program": "dft", "known_error": "On alloys and other crystals with few anions or none in our tests, it missed measured formation enthalpies by 0.05 eV per atom and volumes by 1.5% on average. Its competing phases and elements may have used any of our builds. Put on one zero, their energies agreed within 0.13 meV per atom in nine of ten, but about one magnetic run in fifty ended in another state."}, "notes": ["The hull is built from a list of measured and predicted phases of these elements, in the same method. Most of those were relaxed by a learned potential and then loosely by DFT, which in a few left the potential's cell as it was.", "The states at the Fermi level are averaged over about 0.1 eV.", "The formation energy is relative to bcc Ba, hcp Zn and α-Ga."], "values": {"formation_energy_eV_per_atom": -0.372, "energy_above_hull_meV_per_atom": 44, "cohesive_energy_eV_per_atom": 2.49, "band_gap_eV": 0.0, "states_at_fermi_level_per_eV_per_atom": 0.74, "unenhanced_sommerfeld_coefficient_mJ_per_K2_per_mol_of_atoms": 1.75, "density_g_per_cm3": 5.26, "volume_Å3_per_atom": 28.67, "magnetic_order": "none", "dimensions_of_bonding": 3, "is_polar": false, "nearest_neighbours_Å": {"Zn–Ga": 2.53, "Ba–Ga": 3.59}, "neighbours": {"Ba": "6 Ga (2 at 3.59 and 4 at 3.62 Å), 6 Zn (2 at 3.60, 2 at 3.61 and 2 at 3.62 Å) and 6 Ba (2 at 4.39, 2 at 4.40 and 2 at 4.41 Å)", "Zn": "2 Ga at 2.53 Å, 1 Zn at 2.59 Å and 6 Ba (2 at 3.60, 2 at 3.61 and 2 at 3.62 Å)", "Ga": "2 Zn at 2.53 Å, 1 Ga at 2.53 Å and 6 Ba (2 at 3.59 and 4 at 3.62 Å)"}, "lowest_mixture_of_other_formulas": [{"formula": "Ba5Ga6", "space_group": "P6_3/mcm", "share_of_atoms": 0.55, "formation_energy_eV_per_atom": -0.515, "structure_is_from": "the Materials Project"}, {"formula": "BaZn5", "space_group": "Cmcm", "share_of_atoms": 0.4, "formation_energy_eV_per_atom": -0.26, "structure_is_from": "the Materials Project"}, {"formula": "BaGa2", "space_group": "P6/mmm", "share_of_atoms": 0.05, "formation_energy_eV_per_atom": -0.577, "structure_is_from": "the Materials Project"}], "energy_above_that_mixture_meV_per_atom": 44}, "structure": {"cell": {"a": 10.247, "b": 8.809, "c": 7.625}, "sites": [["Ba", "8e", 0.25, 0.1237, 0.25], ["Zn", "8f", 0, 0.1286, 0.5826], ["Ga", "8f", 0, 0.1232, 0.9145]], "relaxed_in": "r²SCAN", "before_relaxation": {"source": "a calculated one from the Alexandria database", "space_group": "Cmce", "cell": {"a": 10.167, "b": 8.869, "c": 7.83}, "sites": [["Ba", "8e", 0.25, 0.1253, 0.25], ["Zn", "8f", 0, 0.1277, 0.5845], ["Ga", "8f", 0, 0.1229, 0.9142]]}}, "notes_on_the_results": {"notes": ["DFT reaches this structure both by itself and after a learned potential has taken the relaxation's first steps. No distortion of lower symmetry was looked for, except any that an order of spins or orbitals brings, so the crystal may be unstable against one.", "Another structure of this formula, one from Alexandria in space group Imm2, lies 1 meV per atom below the crystal, which counts as a tie, and its volume is about 9% smaller.", "No lower state came from starting with parallel spins."]}, "run_times": {"relaxation_and_ground_state": ["The learned potential PET-MAD, first guess at the structure, which DFT may not use (12 atoms): 13 s on 4 vCPUs (Intel Xeon).", "r²SCAN single point, 5 runs (12 atoms): from 13 s (96 k-points, light settings) to 45 s (96 k-points, spin-polarised, light settings) on 4 vCPUs (Intel Xeon), summing to 2.4 min.", "r²SCAN single point (12 atoms, 288 k-points): 11 s on 16 vCPUs (Intel Xeon).", "r²SCAN relaxation, 3 runs (12 atoms): from 10 s (128 k-points, 3 steps) to 49 s (108 k-points, spin-polarised, 8 steps) on 16 vCPUs (Intel Xeon), summing to 88 s.", "r²SCAN relaxation (12 atoms, 48 k-points, 4 steps): 23 s on 4 vCPUs (Intel Xeon).", "r²SCAN single point with band energies (12 atoms, 144 k-points, bands at 139 k-points): 25 s on 16 vCPUs (Intel Xeon).", "Together these used 45 vCPU-minutes."]}}